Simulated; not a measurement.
{"formula": "CoC4N6", "space_group": "Pnnm", "property": "relaxed structure and formation energy", "method": {"name": "r²SCAN", "program": "dft", "known_error": "On compounds other than oxides and halides in our tests, it missed measured formation enthalpies by 0.06 eV per atom and volumes by 1.6% on average. Its competing phases and elements may have used one too. Put on one zero, their energies agreed within 0.13 meV per atom in nine of ten, but about one magnetic run in fifty ended in another state."}, "notes": ["The hull is built from a list of measured and predicted phases of these elements, in the same method. Most of those were relaxed by a learned potential and then loosely by DFT, which in a few left the potential's cell as it was.", "In our tests the cohesive energies of 22 transition metals missed by 0.4 eV per atom on average, and a compound carries its elements' errors in proportion.", "A label such as N1 counts that element's sites, in the structure's order.", "Our list of phases has no other structure of this formula, so none was compared.", "r²SCAN can choose the wrong magnetic order, or give one to a crystal that really has none."], "caution": "Some of these results are doubtful; see the notes after them.", "structure": {"cell": {"a": 6.029, "b": 7.057, "c": 7.38}, "sites": [["Co", "2a", 0, 0, 0], ["C", "8h", 0.2516, 0.3392, 0.1529], ["N", "4g", 0.1837, 0.2664, 0], ["N", "8h", 0.1964, 0.8945, 0.205]], "relaxed_in": "r²SCAN", "before_relaxation": {"source": "a measured one from the Crystallography Open Database", "space_group": "Pnnm", "cell": {"a": 5.975, "b": 7.043, "c": 7.404}, "sites": [["Co", "2a", 0, 0, 0], ["C", "8h", 0.2356, 0.3481, 0.1526], ["N", "4g", 0.162, 0.2725, 0], ["N", "8h", 0.2089, 0.9047, 0.2079]]}}, "values": {"formation_energy_eV_per_atom": 0.325, "energy_above_hull_meV_per_atom": 333, "cohesive_energy_eV_per_atom": 5.49, "band_gap_eV": 1.33, "gap_is_direct": false, "least_direct_gap_eV": 1.37, "density_g_per_cm3": 2.02, "volume_Å3_per_atom": 14.27, "magnetic_order": "ferromagnetic", "kind_of_order_is_decided_in_this_method": true, "net_moment_μB_per_formula_unit": 3.0, "dimensions_of_bonding": 3, "is_polar": false, "nearest_neighbours_Å": {"C–N": 1.16, "Co–N": 2.06}, "neighbours": {"Co": "6 N (4 at 2.06 and 2 at 2.18 Å) [CoN₆ octahedron, angles 86 to 94°]", "C": "2 N at 1.16 and 1.31 Å (175° apart)", "N1": "2 C at 1.31 Å (120° apart) and 1 Co at 2.18 Å", "N2": "1 C at 1.16 Å and 1 Co at 2.06 Å (C–N–Co 160°)"}, "lowest_mixture_of_other_formulas": [{"formula": "N2", "space_group": "Pa-3", "share_of_atoms": 0.545, "formation_energy_eV_per_atom": -0.016, "structure_is_from": "the Materials Project"}, {"formula": "C", "share_of_atoms": 0.364}, {"formula": "Co", "share_of_atoms": 0.091}], "energy_above_that_mixture_meV_per_atom": 333}, "measured": ["Measured at 123 K: a = 5.975 Å, b = 7.043 Å and c = 7.404 Å (Jensen et al., Chemical Communications, 1999; COD 7115193). The relaxed volume is 0.8% larger. In the measured cell, the relaxed fractional coordinates put every atom within 0.14 Å of its measured place.", "Measured: volume 14.16 Å³/atom (123 K, diffraction)."], "notes_on_the_results": {"notes": ["DFT reaches this structure both by itself and after a learned potential has taken the relaxation's first steps. No distortion of lower symmetry was looked for, except any that an order of spins or orbitals brings, so the crystal may be unstable against one.", "The formation energy is relative to ferromagnetic fcc Co (lower in r²SCAN than its usual form), graphite and N₂ molecules.", "The band gap is indirect, from the zone-boundary point k = (0, 0.5, 0.5) to a point near k = (0, 0, 0.25). Both edges of the gap belong to the minority spin. The least direct gap within one spin lies at Γ. Here k is in the reciprocal axes of the conventional cell.", "Without a U, the gap in r²SCAN of a compound with moments on an open d shell can be several times too narrow."]}, "run_times": {"relaxation_and_ground_state": ["r²SCAN single point, 15 runs (22 atoms): from 8 s (36 k-points, light settings) to 24 s (36 k-points, spin-polarised) on 4 vCPUs (AMD EPYC), summing to 3.9 min.", "r²SCAN single point, 41 runs (spin-polarised): from 9 s (44 atoms, 16 k-points, light settings) to 88 s (88 atoms, 32 k-points) on 16 vCPUs (AMD EPYC), summing to 17 min.", "r²SCAN relaxation, 10 runs (spin-polarised): from 10 s (22 atoms, 36 k-points, 2 steps) to 68 s (88 atoms, 18 k-points, 9 steps) on 16 vCPUs (AMD EPYC), summing to 4.6 min.", "r²SCAN single point with band energies, 2 runs (22 atoms, 120 k-points, spin-polarised): 14 s (bands at 16 k-points) and 22 s (bands at 56 k-points) on 16 vCPUs (AMD EPYC).", "Together these used 6.1 vCPU-hours."]}}